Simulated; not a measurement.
{"formula": "LaCd", "space_group": "Pm-3m", "property": "magnetic ordering temperature, exchange couplings and magnons", "method": {"name": "r²SCAN linear response, with a classical Monte Carlo", "program": "The DFT code and UppASD 6.0.2"}, "notes": ["The spins are turned slightly, with all the electrons free to relax, and the energy is mapped on E = −Σ J e·e over pairs of unit vectors, so a positive J favours parallel spins.", "The Curie–Weiss temperature is much rougher than an ordering temperature, and can have the wrong sign where couplings compete.", "A coupling's neighbours are the number of such pairs that an atom of its first site has, on average."], "caution": "Some of these results are doubtful; see the notes after them.", "structure": {"cell": {"a": 3.93}, "sites": [["La", "1a", 0, 0, 0], ["Cd", "1b", 0.5, 0.5, 0.5]], "relaxed_in": "r²SCAN", "starting_structure": "a measured one from the Crystallography Open Database"}, "values": {"curie_temperature_K": 104, "mean_field_temperature_K": 150, "curie_weiss_temperature_K": 150, "model_keeps_the_order": true, "magnon_bandwidth_meV": 393, "spin_wave_stiffness_meV_Å2": 645, "exchange_stiffness_pJ_per_m": 1.9, "mean_spins_with_what_they_induce_μB": {"La": 0.45}, "chief_couplings": [{"pair": "La–La", "distance_Å": 3.93, "neighbours": 6, "J_meV": 7.15}, {"pair": "La–La", "distance_Å": 5.56, "neighbours": 12, "J_meV": -0.5}, {"pair": "La–La", "distance_Å": 6.81, "neighbours": 8, "J_meV": -1.1}, {"pair": "La–La", "distance_Å": 8.79, "neighbours": 24, "J_meV": 0.52}, {"pair": "La–La", "distance_Å": 9.63, "neighbours": 24, "J_meV": -0.18}, {"pair": "La–La", "distance_Å": 11.79, "neighbours": 6, "J_meV": 0.21}, {"pair": "La–La", "distance_Å": 11.79, "neighbours": 24, "J_meV": -0.19}]}, "ground_state": {"method": "r²SCAN", "program": "dft", "energy_above_hull_meV_per_atom": 0, "magnetic_order": "ferromagnetic"}, "notes_on_the_results": {"notes": ["No d or f shell in it has a moment of over 0.25 μB, so the model takes the atoms with the largest moments for its spins. Such moments needn't act as rigid spins, so its temperatures may be far off.", "In this calculation it is a metal.", "All of one atom's couplings add up to: La +38.7 meV. The model fades them out between 12 and 24 Å, and each sum is of the faded ones, though the chief couplings are given whole.", "In the model this order is stable against every small turn, so no spiral, canting or other order lies lower.", "Moments this small change their size as they turn, which the model leaves out, so the temperatures may be wrong by a factor of two or more. Couplings that oppose this order cancel 40% of those that favour it. The Monte Carlo's figure is sensitive to errors in that share.", "The magnons are from linear spin-wave theory without anisotropy. The higher magnons would be broadened by the electrons' spin flips. The model holds these small moments at a fixed size, so its magnons may be far off.", "The response is on a k-mesh of 3,456 points, with a smearing of 0.1 eV.", "A metal's distant couplings converge slowly. In our test on 142 metals of up to 16 atoms, by the force theorem, a k-mesh 1.5 times as fine, with the couplings faded out by 36 Å, changed the mean-field temperature by a median 1%. It changed those stiffnesses and magnon speeds that we would give as values by a median 3%, and one in ten by over 14%, and it reversed the order's stability against small turns in 9 of the metals.", "The remaining notes are on the crystal's structure and ground state.", "DFT often gives a metal weak moments that the real one lacks, so this one's may not be real."]}, "run_times": {"this_property": ["r²SCAN single point (2 atoms, 256 k-points, spin-polarised, light settings): 4 s on 4 vCPUs (AMD EPYC).", "r²SCAN single point with exchange couplings (2 atoms, 3,456 k-points, spin-polarised): 22 min on 4 vCPUs (Intel Xeon).", "UppASD, classical Heisenberg Monte Carlo temperature scan with the model's ground state and spin waves (1 spin and 474 couplings per cell, supercells of some thousands of spins): 6.6 min on 2 vCPUs (AMD EPYC).", "Together these used 1.7 vCPU-hours."]}}